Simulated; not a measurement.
{"formula": "SrMn2CrF8", "space_group": "Cmmm", "property": "lattice thermal conductivity", "of": {"temperature_K": 600}, "method": {"name": "the phonons' Boltzmann equation by relaxation times, with three-phonon and isotope scattering but none by spins, and wave-like tunnelling between branches, on forces from r²SCAN+U", "program": "The DFT code and phono3py 4.13, with our own scripts for the force constants", "known_error": "In our tests near 300 K, some in PBEsol, crystals that were too anharmonic for this method or had imaginary modes came out at 0.3 to 4 times the measured value."}, "notes": ["The crystal is taken as perfectly ordered, and any mixing of its elements on one kind of site, as in a solid solution, would usually lower the conductivity, and greatly if their masses differ widely.", "The forces are those of the antiferromagnetic state that was calculated, at 0 K. Heat that the spins carry is left out, and so is their scattering of phonons. That scattering would lower the lattice's part, above all where the spins are disordered. In our test at 300 K, MnF₂, MnO and MnTe, and NiO and Fe₂O₃ with a U, came out at 0.7 to 1.4 times their measured conductivities, but Cr₂O₃ at 3.4 times.", "An element's sites are numbered in the order in which the structure lists them.", "Wavevectors q are in the reciprocal axes of the conventional cell.", "The remaining notes are on the crystal's structure and ground state.", "In our tests on five chlorides and bromides, the gap in r²SCAN with a U was up to 1.5 eV too narrow. We have tested no fluoride, whose gap may be several eV too narrow.", "r²SCAN+U can choose the wrong magnetic order, or give one to a crystal that really has none."], "caution": "Some of these results are doubtful; see the notes after them.", "structure": {"cell": {"a": 7.025, "b": 7.389, "c": 6.79}, "sites": [["Sr", "2a", 0, 0, 0], ["Mn", "4l", 0, 0.5, 0.2631], ["Cr", "2d", 0, 0, 0.5], ["F", "4i", 0, 0.327, 0], ["F", "4j", 0, 0.3159, 0.5], ["F", "8o", 0.1983, 0, 0.2843]], "relaxed_in": "r²SCAN+U (U = 1.7 eV on Mn and 1 eV on Cr)", "starting_structure": "a calculated one from the Alexandria database"}, "values": {"conductivity_W_per_m_K": null}, "ground_state": {"method": "r²SCAN+U", "program": "dft", "energy_above_hull_meV_per_atom": 78, "magnetic_order": "antiferromagnetic"}, "notes_on_the_results": {"notes": ["The conductivity isn't settled, since the fitted force constants give imaginary phonons, among them one of 24i cm⁻¹ at q = (2/3, 0, 1/2) (in the Brillouin zone of Cmmm), with 45% of its kinetic energy on F (28% on F1 and 11% on F3), 28% on Mn and 27% on Sr, so the crystal may be unstable at 0 K in this method, though the error from the fit or the k-points can be as large in a soft mode.", "With the imaginary modes simply left out, phono3py gives 1.3 W/(m K) at 600 K, as a mean over directions, with principal values from 0.77 to 1.7. That is by relaxation times and tunnelling, and without four-phonon scattering. It may be far off, and counts as no value. In our test in DFT, five real crystals with modes of up to 110i cm⁻¹ came out at 0.3 to 1.9 times their measured conductivities.", "Its harmonic spectrum, by frozen waves, leaves it unsettled whether any mode is imaginary. The lowest came out at 8i cm⁻¹ at q = (1, 0, 1/2)."]}, "run_times": {"this_property": ["Drawing of randomly displaced supercells: 2 s on 4 vCPUs (AMD EPYC).", "r²SCAN+U single point, 62 runs (spin-polarised): from 50 s (120 atoms, 4 k-points) to 9.6 min (120 atoms, 20 k-points) on 16 vCPUs, summing to 2.9 h.", "PBEsol+U single point, 4 runs (24 atoms, spin-polarised): from 10 s (16 k-points, light settings) to 27 s (30 k-points) on 4 vCPUs (Intel Xeon), summing to 75 s.", "PBEsol+U single point (24 atoms, 144 k-points, spin-polarised): 13 s on 16 vCPUs (Intel Xeon).", "PBEsol+U search for the lowest filling of the orbitals, 2 runs (24 atoms, 8 k-points, spin-polarised, light settings): 18 to 25 s each on 4 vCPUs (Intel Xeon).", "PBEsol+U relaxation (24 atoms, 30 k-points, spin-polarised, 4 steps): 18 s on 16 vCPUs (Intel Xeon).", "PBEsol+U single point with band energies, 2 runs (24 atoms, 144 k-points, spin-polarised): 24 s (bands at 39 k-points) and 24 s (bands at 9 k-points) on 16 vCPUs (Intel Xeon).", "PBEsol+U DFPT permittivity and Born charges with their ground state (24 atoms, 48 k-points, further k-points of its own for the field's response, spin-polarised): 46 s on 16 vCPUs (Intel Xeon).", "phono3py, harmonic phonons, after a fit of force constants to given forces (12 atoms, 686 q-points): 38 s on 16 vCPUs (AMD EPYC).", "phono3py, phonon Boltzmann transport by relaxation times with three-phonon scattering, after a fit of force constants to given forces (12 atoms, 686 q-points): 2.2 min on 16 vCPUs (AMD EPYC).", "Together these used 48 vCPU-hours."]}}